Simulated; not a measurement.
{"formula": "Sr2MgBiSb", "space_group": "Cmc2_1", "property": "point defect", "of": {"defect": "C on Bi's site"}, "method": {"name": "HSE06 supercell at one k-point, with the atoms held where r²SCAN+rVV10 left them after a search in PBEsol, and corrected for its size", "program": "VASP 6.6.1, with our DFT code for the band gap and the permittivities, and pydefect 0.10.1 for the correction", "known_error": "Only two deep acceptors' levels were checked, which were 0.06 and 0.13 eV deeper than measured; it binds localised holes less deeply than our study in r²SCAN, by up to 2 eV in the widest gaps."}, "notes": ["Charges from +1 to −1 were calculated, in a supercell of 50 atoms whose images lie 12.2 Å apart. There, at one mean-value k-point, away from Γ, VASP relaxed eight defect structures with PBEsol, and then, with r²SCAN+rVV10, the best at each charge that the defect held. A relaxation stops, often at its first step in the second functional, once it is predicted to gain under 4 meV more in the first or 8 meV in the second, and that gain is counted. One that runs out of steps may have up to 50 meV left. The size correction (after Kumagai and Oba) uses a static permittivity of 14.9 to 15.8 by axis.", "Only the nearest neighbours are listed, so longer bonds may be left out.", "The remaining notes are on the crystal's structure and ground state.", "Without spin–orbit coupling, the gap in r²SCAN+rVV10 of a compound of Pb, Bi or Po can be far wider than the real one, as it is in PbTe and Bi₂Te₃.", "With spin–orbit coupling a gap in r²SCAN+rVV10 is usually too narrow, so it needn't be nearer the real one than the gap without."], "structure": {"cell": {"a": 4.822, "b": 18.128, "c": 7.845}, "sites": [["Sr", "4a", 0, 0.0262, 0], ["Sr", "4a", 0, 0.1993, 0.3149], ["Mg", "4a", 0, 0.4051, 0.1557], ["Bi", "4a", 0, 0.173, 0.7501], ["Sb", "4a", 0, 0.4371, 0.7875]], "relaxed_in": "r²SCAN+rVV10", "starting_structure": "a calculated one from the Open Quantum Materials Database"}, "values": {"host_band_gap_eV": 1.18, "stable_charges": [0, -1], "further_charges_may_be_stable": true, "transition_levels": [{"charges": "0/-1", "above_valence_band_eV": 0.4, "below_conduction_band_eV": 0.78}]}, "ground_state": {"method": "r²SCAN+rVV10", "program": "our DFT code", "energy_above_hull_meV_per_atom": 0, "magnetic_order": "none"}, "notes_on_the_results": {"notes": ["VASP then ran HSE06 on two of the defect's structures and on the perfect cell, with the atoms held. Those are the states that were stable in r²SCAN or might become so, and the hybrid hasn't tested any other charge. The valence-band top is the perfect cell's highest level, moved by r²SCAN's step from its k-point to the true top, and the gap of 1.2 eV is HSE06's by our DFT code. These values leave out spin–orbit coupling, which narrows the ground state's gap by 0.34 eV.", "As the Fermi level rises through the gap, the defect's charge goes from 0 to −1. (0/−1) lies 0.40 eV above the valence-band top and 0.78 eV below the conduction-band bottom. No positive state was found to be stable in the gap (but no starting structure put a second hole into the first one's distortion).", "Counting from the valence-band top, the study from r²SCAN+rVV10's energies, in the same gap, has (0/−1) at 0.35 eV. That study's energy at a charge of 0 isn't plain r²SCAN's, whose self-interaction tends to spread a carrier. The trapped hole's energy is taken from its orbital, as calculated in the same structure without that carrier.", "At a charge of −1, it has 2 Mg at 2.27 Å and 4 Sr at 2.80 to 3.00 Å, where Bi had 2 Mg at 2.89 Å and 4 Sr at 3.31 to 3.45 Å, and lies 0.4 Å off the site. At a charge of 0, with one unpaired electron and 73% of the atoms' spin on one C, it has 2 Mg at 2.20 Å and 3 Sr at 2.69 to 3.14 Å, where Bi had 2 Mg at 2.89 Å and 4 Sr at 3.31 to 3.45 Å (of which 2 Sr are now 4.06 to 4.11 Å away), and lies 1.0 Å off the site.", "With self-interaction taken out, the study in r²SCAN traps a hole 0.35 eV from the valence-band top, at a charge of 0. Methods can differ by half an eV or more on such a carrier, even on one structure."]}, "run_times": {"this_property": ["Our DFT code, r²SCAN single point, 2 runs (10 atoms): 14 s (36 k-points) and 28 s (144 k-points) on 4 vCPUs (AMD EPYC).", "Our DFT code, r²SCAN single point with band energies, 2 runs (10 atoms, 36 k-points): 17 s (bands at 17 k-points) and 34 s (bands at 62 k-points) on 4 vCPUs (AMD EPYC).", "Our DFT code, HSE06 single point with band energies (10 atoms, 48 k-points, bands at 1 k-point): 2.0 min on 16 vCPUs (AMD EPYC).", "Our DFT code, r²SCAN single point with band energies (10 atoms, 48 k-points, bands at 4 k-points): 8 s on 4 vCPUs (AMD EPYC).", "Our DFT code, r²SCAN DFPT Γ-point phonons, permittivity and Born charges with their ground state (10 atoms, 80 k-points, 270-point k-mesh for the density and further k-points of its own for the field's response): 1.7 min on 16 vCPUs (AMD EPYC).", "pydefect, finite-size charge corrections, 11 runs: 2 to 3 s each on 4 vCPUs, summing to 23 s.", "Its runs, timed or not, include those on the perfect crystal, and the semilocal search for the defect's structures."]}}